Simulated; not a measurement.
{"formula": "Li6MoN4", "space_group": "P4_2/nmc", "property": "electric field gradients and quadrupole couplings", "method": {"name": "r²SCAN", "program": "dft", "known_error": "In our tests on 74 crystals, 83 quadrupole couplings of various elements lay typically 10% from the measured ones, and within 25% four times in five, though small ones can be far off."}, "notes": ["The gradients are for atoms at rest. Vzz is the tensor's principal value of largest size. A coupling is the size of eQVzz/h, for the isotope's tabulated quadrupole moment Q (Stone, IAEA, INDC(NDS)-0833, 2021). A site's number counts its element's sites in the structure's order.", "The remaining notes are on the crystal's structure and ground state.", "The gap in r²SCAN is typically 20 to 30% too narrow, by our tests."], "caution": "Some of these results are doubtful; see the notes after them.", "values": {"sites": {"Li1": {"Vzz_1e21_V_per_m2": -0.077, "asymmetry": 0.33, "isotope": "7Li", "quadrupole_coupling_size_MHz": 0.075, "highest_NQR_line_MHz": 0.038}, "Li2": {"Vzz_1e21_V_per_m2": 0.137, "asymmetry": 0.99, "isotope": "7Li", "quadrupole_coupling_size_MHz": 0.133, "highest_NQR_line_MHz": 0.076}, "Mo": {"Vzz_1e21_V_per_m2": 9.46, "asymmetry": 0.0, "isotope": "95Mo", "quadrupole_coupling_size_MHz": 5.03, "highest_NQR_line_MHz": 1.51}, "N": {"Vzz_1e21_V_per_m2": 1.31, "asymmetry": 0.91, "Vzz_axis": "at 65° to its shortest bond (to Mo)", "isotope": "14N", "quadrupole_coupling_size_MHz": 0.646, "highest_NQR_line_MHz": 0.632}}}, "structure": {"origin_choice": 2, "cell": {"a": 6.632, "c": 4.881}, "sites": [["Li", "4d", 0.25, 0.25, 0.17], ["Li", "8f", 0.5363, 0.4637, 0.25], ["Mo", "2a", 0.75, 0.25, 0.75], ["N", "8g", 0.25, 0.5086, 0.4486]], "relaxed_in": "r²SCAN", "starting_structure": "a calculated one from the Materials Project"}, "ground_state": {"method": "r²SCAN", "program": "dft", "energy_above_hull_meV_per_atom": 0, "magnetic_order": "none"}, "notes_on_the_results": {"notes": ["By Löwdin's projections, N's p orbital along the axis of Vzz holds 1.50 electrons, and the two across it 1.52 each on average. These counts move charge from anions to cations, so they compare only between sites with like neighbours, and to about 0.03 electron. In our tests an imbalance of under 0.2 electron followed the gradient poorly.", "Where the asymmetry is near 1, Vzz's sign and axis say little."]}, "run_times": {"this_property": ["r²SCAN single point with electric field gradients (22 atoms, 160 k-points): 10 s on 4 vCPUs (AMD EPYC).", "r²SCAN single point (22 atoms, 160 k-points): 14 s on 4 vCPUs (AMD EPYC).", "Together these used 96 vCPU-seconds."]}}